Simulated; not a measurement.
{"formula": "Cr4InGeN2", "space_group": "P-6m2", "property": "Bader charges", "method": {"name": "r²SCAN, with Bader's analysis of the density", "program": "our DFT code", "known_error": "In our tests on over 100 crystals, our DFT code's and VASP's mean charges of an element differed by 0.01 e in the median, and by about 0.3 e at most, in perchlorates, where our DFT code's match a calculation with all the electrons."}, "notes": ["A Bader charge is not an oxidation state: in a salt it's usually smaller, and in an alloy it also counts how the atoms share the space.", "Our own script averages the atoms' charges, and gives any maximum of the density on a bond between two like atoms of a non-metal or metalloid to those atoms.", "Electrons between the atoms, as in an electride, count as an atom's unless the density has a maximum there.", "The remaining notes are on the crystal's structure and ground state.", "r²SCAN can give a metal moments that are too large, or that the real one lacks, and can choose the wrong order.", "r²SCAN's large moments on Cr made several metals' volumes over 5% too large in our tests.", "r²SCAN puts the magnetic metals Cr, Fe and Co too low in energy beside many of their compounds, so this crystal's energy above the hull may be too high."], "structure": {"cell": {"a": 3.044, "c": 12.713}, "sites": [["Cr", "2g", 0, 0, 0.3467], ["Cr", "2h", "1/3", "2/3", 0.1853], ["In", "1a", 0, 0, 0], ["Ge", "1d", "1/3", "2/3", 0.5], ["N", "2i", "2/3", "1/3", 0.2555]], "relaxed_in": "r²SCAN", "starting_structure": "a calculated one from the Open Quantum Materials Database"}, "values": {"mean_charges_e": {"Cr": 1.1, "In": -0.43, "Ge": -0.72, "N": -1.63}, "mean_basin_volumes_Å3": {"Cr": 10.0, "In": 22.3, "Ge": 19.0, "N": 10.3}}, "ground_state": {"method": "r²SCAN", "program": "our DFT code", "energy_above_hull_meV_per_atom": 88, "magnetic_order": "antiferromagnetic"}, "run_times": {"this_property": ["Our DFT code, r²SCAN single point with Bader charges (8 atoms, 1,024 k-points, spin-polarised): 30 s on 16 vCPUs (AMD EPYC)."]}}